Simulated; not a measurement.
{"material": "amorphous SiO₂/largely crystalline HfO₂ with an oxide layer of 75% Ga and 25% Be", "family": "dipole layers between amorphous silica and largely crystalline hafnia", "design": {"dopant": "Be", "codopant": "Ga", "share": 75}, "added_cations_1e14_per_cm2": {"Be": 1.81, "Ga": 5.44}, "method": "Learned potentials made this structure. NEP89 quenched the two films, and PET-MAD relaxed them, and then, with every mass set to 25 u, melted the middle of the stack at 5000 K, held it at 3200 K for 4.5 ps, cooled it to 1400 K in 9 ps and then to 100 K, and relaxed it. r²SCAN at 500 eV (PAW, Γ point, dipole correction) then relaxed it for up to 12 steps, towards 0.12 eV/Å. Atoms tagged 0 stayed where the potentials put them, and those tagged 2 moved as one body. The undoped stacks' and crystalline oxides' values were calculated beforehand in the DFT code, with the same PAW files. A threshold shift is the vacuum step of a blank, which is the same stack with a layer of HfO₂, less this stack's.", "check_against_measurements": "This method missed its check: for six elements, differences between mean shifts were 0.32 V off, where 0.25 was allowed and predicting no change gives 0.44. That supports a large change's direction, and not its size. The other quantities are unchecked. No measured shift was compared for Be. No measured shift was compared for Ga.", "limits": "There is no silicon channel, gate metal or fixed charge, and the layer was put at the interface by hand. The potentials have no explicit long-range electrostatics. PET-MAD's energies favour large dipoles more than r²SCAN's do, so it probably exaggerates differences between layers. The slab's free faces can set its gap. The melt's height is fixed by an assumed volume for each oxide, which the added thickness mostly repeats.", "note": "This is one small glass. Its step scatters from glass to glass by 0.6 to 1.2 V, depending on the layer, so only the mean of many is a prediction. A state's shares are as the DFT code divides it among the atoms, and another division would give other shares.", "zero_of_the_shifts": "The blank only adds HfO₂ to HfO₂, which should shift nothing, yet its vacuum step lies 0.26 ± 0.05 V from that of the stack with no layer, for an unknown cause. So the zero of these shifts is unsure by about that much, and those from the blank were mostly more negative than the measured ones.", "threshold_shift_of_all_cells_V": {"mean": 0.163, "standard_error": 0.08, "cells": 128, "mean_from_the_stack_with_no_layer": 0.428}, "r2SCAN": {"vacuum_step_hafnia_less_silica_eV": -1.563, "slab_gap_eV": 4.11, "highest_filled_state_shares": {"O": 0.93, "Si": 0.01, "Hf": 0.01, "Be": 0.02, "Ga": 0.03}, "lowest_empty_state_shares": {"O": 0.39, "Si": 0.0, "Hf": 0.6, "Be": 0.0, "Ga": 0.0}, "threshold_shift_V": 0.536, "largest_force_left_eV_per_angstrom": 0.05, "dopants": {"Be": {"effective_coordination_number": 3.26, "oxygen_bond_angstrom": 1.58, "share_of_its_oxygens_on_Si": 0.29, "share_of_its_oxygens_on_Hf": 0.71}, "Ga": {"effective_coordination_number": 3.37, "oxygen_bond_angstrom": 1.804, "share_of_its_oxygens_on_Si": 0.53, "share_of_its_oxygens_on_Hf": 0.29}}, "Si_O_Si_bridges": 42, "oxygens_on_one_Si": 12, "O_O_bonds": 0}, "structure_from_the_learned_potentials": {"cell_angstrom": [10.5, 10.5, 28.0], "elements": "O Si O Si O O O O O O Si O Si O O O O Si O Si O O O Si O O Si O O O O Si Si Si O O Si O Si O O O O O O O Si Si Si O Si O Si Si O Si O O O O Si O Si Si O O O O O O Si O O Hf O O O O O O O Hf O O Hf O O Hf Hf Hf Hf O O O O O Hf O O O O O Hf O Hf Hf Hf O Hf O Hf Hf O O O Hf O Hf Hf O O O O Hf O O O O O O Hf O O Hf O O Hf O O Hf Hf O O O Be O O Ga O O Ga Ga O Ga O O O O Ga Ga Be O O", "tags": "1000110001011011010110111001100111110001110011100010011110000100000001001121121222111222111222112121122121211221121121122122122221122211211222111111111111111111111", "positions_angstrom": [[10.071, 1.997, 12.63], [8.499, 0.38, 6.266], [6.005, 5.307, 7.858], [9.253, 5.872, 6.801], [8.433, 3.839, 11.807], [7.04, 3.842, 9.693], [2.183, 1.842, 8.047], [8.112, 10.235, 7.709], [0.698, 2.908, 6.127], [6.51, 8.799, 8.893], [9.8, 2.844, 6.974], [9.299, 4.204, 14.218], [1.006, 2.126, 9.155], [5.594, 0.103, 7.24], [4.867, 2.195, 11.76], [8.18, 7.245, 13.218], [1.512, 9.627, 7.716], [7.569, 7.595, 11.777], [10.091, 1.973, 8.31], [1.69, 4.573, 11.1], [4.462, 3.916, 9.708], [7.318, 10.379, 5.254], [6.436, 0.86, 9.664], [4.543, 3.763, 11.331], [6.124, 8.217, 12.123], [7.854, 5.862, 5.969], [1.434, 7.113, 5.952], [9.789, 9.326, 13.649], [2.552, 8.401, 9.72], [1.994, 0.681, 5.686], [9.397, 4.352, 7.34], [0.922, 9.064, 13.415], [8.965, 8.024, 14.392], [0.963, 1.332, 11.99], [2.242, 2.191, 12.347], [3.675, 7.592, 11.862], [5.011, 2.874, 6.051], [5.503, 6.865, 5.751], [4.252, 7.87, 5.759], [8.515, 8.449, 10.789], [1.174, 8.037, 12.19], [0.84, 1.083, 10.395], [9.069, 6.907, 8.065], [4.816, 9.271, 5.043], [1.741, 6.101, 10.576], [3.159, 4.409, 11.807], [7.231, 4.62, 11.105], [2.5, 8.381, 8.107], [2.096, 2.129, 6.442], [8.59, 2.023, 6.244], [2.271, 7.541, 11.078], [5.71, 4.23, 5.47], [5.738, 3.947, 8.735], [9.703, 3.666, 12.781], [7.475, 6.205, 10.88], [4.658, 8.588, 12.687], [1.324, 3.577, 9.854], [1.685, 7.072, 7.571], [0.053, 6.23, 5.833], [9.991, 10.393, 5.96], [1.025, 9.971, 6.185], [5.825, 4.555, 11.924], [6.66, 10.376, 8.422], [6.28, 5.552, 6.257], [3.852, 8.416, 7.226], [5.303, 1.534, 5.169], [3.381, 3.003, 6.017], [5.571, 2.79, 7.596], [1.128, 8.597, 5.357], [8.082, 8.801, 15.45], [5.718, 0.02, 5.617], [2.946, 6.941, 5.266], [3.089, 5.292, 17.434], [4.768, 9.292, 17.664], [6.451, 9.187, 21.137], [10.013, 8.251, 17.257], [4.624, 7.848, 19.092], [6.448, 3.94, 21.138], [1.251, 2.582, 18.988], [8.201, 3.614, 22.949], [8.201, 8.866, 22.95], [4.699, 5.055, 21.432], [6.471, 2.851, 17.31], [1.195, 0.049, 19.118], [9.938, 1.47, 18.87], [9.949, 9.188, 21.134], [1.207, 1.172, 22.897], [8.199, 10.303, 21.424], [1.3, 4.087, 17.505], [2.967, 1.462, 18.869], [8.169, 4.004, 17.683], [9.953, 1.214, 20.943], [4.701, 1.172, 22.896], [2.947, 3.942, 21.139], [7.384, 0.399, 12.552], [10.158, 7.048, 14.807], [4.701, 10.302, 21.425], [4.696, 0.054, 19.308], [1.198, 3.612, 22.957], [3.154, 8.204, 16.822], [4.538, 10.196, 12.154], [6.45, 6.465, 20.947], [2.949, 7.718, 22.529], [8.226, 5.296, 19.258], [2.949, 2.465, 22.524], [6.483, 1.412, 18.817], [9.95, 2.468, 22.525], [6.346, 8.067, 17.314], [1.11, 9.502, 17.286], [1.195, 8.865, 22.951], [1.2, 5.053, 21.431], [10.014, 6.801, 18.73], [6.407, 0.064, 17.326], [2.952, 1.218, 20.937], [8.168, 0.071, 19.284], [2.951, 6.737, 18.802], [4.696, 3.612, 22.953], [6.466, 6.701, 18.81], [4.789, 4.06, 17.723], [9.953, 3.937, 21.138], [8.193, 1.175, 22.894], [1.146, 5.377, 19.196], [1.206, 6.425, 22.901], [1.198, 10.304, 21.424], [9.823, 5.383, 17.171], [2.954, 6.468, 20.944], [2.948, 9.193, 21.142], [9.949, 6.464, 20.947], [8.202, 6.424, 22.902], [9.916, 2.805, 17.208], [8.108, 9.249, 17.435], [6.448, 1.215, 20.938], [4.701, 8.862, 22.95], [6.451, 7.716, 22.529], [3.157, 0.181, 17.264], [6.462, 5.3, 17.327], [9.95, 7.72, 22.526], [4.789, 5.301, 19.321], [8.225, 7.814, 18.954], [6.448, 2.467, 22.522], [8.202, 5.054, 21.429], [4.7, 6.422, 22.906], [8.218, 2.61, 19.131], [9.74, 0.192, 17.31], [10.024, 1.412, 16.143], [0.501, 4.436, 12.195], [1.333, 10.485, 12.781], [10.325, 5.323, 15.224], [4.683, 2.593, 19.106], [8.878, 1.435, 15.164], [2.74, 1.446, 15.829], [8.07, 7.941, 9.091], [1.045, 0.872, 15.97], [3.688, 1.235, 12.906], [3.052, 2.804, 17.123], [1.304, 4.397, 15.578], [4.015, 1.347, 14.636], [1.691, 8.846, 14.822], [6.074, 0.686, 11.408], [8.694, 0.625, 13.665], [3.126, 8.361, 15.22], [4.3, 8.48, 14.245], [1.341, 7.912, 18.787]]}, "structure_after_r2SCAN": {"cell_angstrom": [10.5, 10.5, 28.0], "elements": "O Si O Si O O O O O O Si O Si O O O O Si O Si O O O Si O O Si O O O O Si Si Si O O Si O Si O O O O O O O Si Si Si O Si O Si Si O Si O O O O Si O Si Si O O O O O O Si O O Hf O O O O O O O Hf O O Hf O O Hf Hf Hf Hf O O O O O Hf O O O O O Hf O Hf Hf Hf O Hf O Hf Hf O O O Hf O Hf Hf O O O O Hf O O O O O O Hf O O Hf O O Hf O O Hf Hf O O O Be O O Ga O O Ga Ga O Ga O O O O Ga Ga Be O O", "tags": "1000110001011011010110111001100111110001110011100010011110000100000001001121121222111222111222112121122121211221121121122122122221122211211222111111111111111111111", "positions_angstrom": [[10.191, 1.855, 12.518], [8.499, 0.38, 6.266], [6.005, 5.307, 7.858], [9.253, 5.872, 6.801], [8.6, 3.781, 11.708], [7.074, 3.775, 9.642], [2.183, 1.842, 8.047], [8.112, 10.235, 7.709], [0.698, 2.908, 6.127], [6.521, 8.813, 8.934], [9.8, 2.844, 6.974], [9.4, 3.92, 14.203], [1.007, 2.042, 9.158], [5.594, 0.103, 7.24], [5.022, 2.108, 11.735], [8.396, 6.963, 13.095], [1.512, 9.627, 7.716], [7.734, 7.447, 11.717], [10.091, 1.973, 8.31], [1.83, 4.418, 11.166], [4.51, 3.925, 9.762], [7.318, 10.379, 5.254], [6.488, 0.885, 9.64], [4.679, 3.685, 11.373], [6.326, 8.088, 12.142], [7.854, 5.862, 5.969], [1.434, 7.113, 5.952], [9.956, 9.04, 13.569], [2.59, 8.329, 9.71], [1.994, 0.681, 5.686], [9.397, 4.352, 7.34], [1.091, 8.873, 13.357], [9.193, 7.693, 14.287], [1.045, 1.141, 11.885], [2.361, 1.983, 12.138], [3.893, 7.451, 11.723], [5.011, 2.874, 6.051], [5.503, 6.865, 5.751], [4.252, 7.87, 5.759], [8.634, 8.375, 10.759], [1.379, 7.842, 12.158], [0.856, 0.886, 10.297], [9.069, 6.907, 8.065], [4.816, 9.271, 5.043], [1.954, 5.916, 10.554], [3.284, 4.25, 11.922], [7.355, 4.533, 11.044], [2.5, 8.381, 8.107], [2.096, 2.129, 6.442], [8.59, 2.023, 6.244], [2.447, 7.377, 11.021], [5.71, 4.23, 5.47], [5.738, 3.947, 8.735], [9.822, 3.498, 12.725], [7.565, 6.113, 10.765], [4.833, 8.456, 12.59], [1.362, 3.433, 9.945], [1.685, 7.072, 7.571], [0.053, 6.23, 5.833], [9.991, 10.393, 5.96], [1.025, 9.971, 6.185], [5.986, 4.46, 11.932], [6.66, 10.376, 8.422], [6.28, 5.552, 6.257], [3.852, 8.416, 7.226], [5.303, 1.534, 5.169], [3.381, 3.003, 6.017], [5.571, 2.79, 7.596], [1.128, 8.597, 5.357], [8.314, 8.449, 15.361], [5.718, 0.02, 5.617], [2.946, 6.941, 5.266], [3.38, 4.924, 17.29], [5.055, 8.899, 17.524], [6.748, 8.78, 21.0], [10.295, 7.872, 17.146], [4.895, 7.45, 18.939], [6.745, 3.534, 21.002], [1.552, 2.194, 18.866], [8.498, 3.208, 22.813], [8.497, 8.459, 22.813], [4.995, 4.648, 21.295], [6.757, 2.459, 17.18], [1.508, -0.345, 18.976], [10.242, 1.088, 18.743], [10.246, 8.782, 20.997], [1.504, 0.765, 22.76], [8.496, 9.897, 21.287], [1.595, 3.7, 17.368], [3.263, 1.072, 18.736], [8.453, 3.61, 17.544], [10.249, 0.807, 20.806], [4.998, 0.765, 22.76], [3.244, 3.535, 21.002], [7.556, 0.259, 12.458], [10.393, 6.715, 14.666], [4.998, 9.896, 21.288], [4.984, -0.35, 19.171], [1.495, 3.206, 22.82], [3.383, 7.865, 16.678], [4.692, 10.052, 12.042], [6.747, 6.058, 20.81], [3.246, 7.312, 22.392], [8.511, 4.89, 19.128], [3.246, 2.059, 22.387], [6.769, 1.023, 18.679], [10.247, 2.061, 22.388], [6.639, 7.677, 17.206], [1.392, 9.105, 17.146], [1.492, 8.459, 22.814], [1.496, 4.646, 21.295], [10.299, 6.409, 18.612], [6.689, -0.324, 17.2], [3.249, 0.812, 20.8], [8.458, -0.331, 19.156], [3.23, 6.339, 18.681], [4.992, 3.206, 22.816], [6.751, 6.299, 18.678], [5.078, 3.676, 17.584], [10.25, 3.531, 21.001], [8.49, 0.769, 22.757], [1.433, 4.978, 19.06], [1.503, 6.018, 22.764], [1.495, 9.898, 21.287], [10.085, 5.033, 17.047], [3.251, 6.062, 20.808], [3.245, 8.786, 21.005], [10.246, 6.057, 20.81], [8.498, 6.017, 22.766], [10.22, 2.435, 17.102], [8.396, 8.861, 17.35], [6.745, 0.808, 20.801], [4.998, 8.455, 22.813], [6.748, 7.309, 22.392], [3.501, -0.162, 17.099], [6.752, 4.914, 17.196], [10.247, 7.314, 22.389], [5.077, 4.901, 19.186], [8.512, 7.41, 18.846], [6.745, 2.06, 22.385], [8.498, 4.647, 21.293], [4.997, 6.015, 22.77], [8.508, 2.208, 18.988], [10.014, -0.184, 17.185], [10.319, 1.041, 16.048], [0.645, 4.331, 12.276], [1.428, 10.322, 12.735], [10.56, 4.99, 15.124], [4.976, 2.204, 18.967], [9.155, 1.114, 15.091], [3.015, 1.101, 15.717], [8.099, 7.975, 9.068], [1.331, 0.536, 15.901], [3.798, 1.09, 12.76], [3.333, 2.447, 17.01], [1.528, 4.021, 15.444], [4.221, 1.174, 14.464], [1.86, 8.613, 14.76], [6.213, 0.599, 11.377], [8.832, 0.332, 13.616], [3.307, 8.112, 15.11], [4.45, 8.334, 14.138], [1.626, 7.515, 18.66]]}, "run_times": ["melt and quench of 2 cells with the learned potential PET-MAD, 64 runs (163 atoms): 2,956 to 6,486 s each on 4 vCPUs (AMD EPYC).", "r²SCAN relaxation, 128 runs (163 atoms): 114 to 1,093 s each on 16 vCPUs (AMD EPYC, Intel Xeon).", "HSE06 single point, 4 runs (163 atoms): 380 to 1,127 s each on 16 vCPUs (AMD EPYC, Intel Xeon)."]}